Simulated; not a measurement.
{"formula": "Ba2Zn2As2O", "space_group": "C2/m", "property": "large polarons", "method": {"name": "r²SCAN, by Fröhlich's model and Feynman's solution of it, from the band masses, the Born charges and the vibrations at Γ", "program": "dft", "known_error": "In our tests on six simple semiconductors and halides, the electrons' coupling lay within 20% of the value that follows from measurements in five (listed by Devreese, arXiv:cond-mat/0004497) and was half of it in CuCl (whose measured phonon we took from memory), and holes, edges of d or f bands and compounds of Pb, Bi or Po weren't tested."}, "notes": ["Spin–orbit coupling is left out. Where an edge is made of the levels of As, other than s levels, it can change that carrier's mass severalfold, and the other values change with the mass.", "Masses are in electron masses, at the polar phonons' energy from each band edge, and α is the Fröhlich coupling. The model leaves out short-range forces, which can trap a carrier whatever its α.", "Here k is in the reciprocal vectors of the cell that is given.", "The remaining notes are on the crystal's structure and ground state.", "The gap of an oxide of Zn, Cd, In or tetravalent Sn in r²SCAN is often half the real one."], "caution": "Some of these results are doubtful; see the notes after them.", "structure": {"cell": {"a": 12.228, "b": 4.127, "c": 7.495, "beta": 122.56}, "sites": [["Ba", "4i", 0.4558, 0, 0.7148], ["Zn", "4i", 0.1906, 0, 0.081], ["As", "4i", 0.1907, 0, 0.7293], ["O", "2a", 0, 0, 0]], "relaxed_in": "r²SCAN", "starting_structure": "a calculated one, made by putting other elements into a structure from the Materials Project or the Crystallography Open Database and relaxing it with the learned potential PET-OMat"}, "values": {"electron_frohlich_coupling": 1.05, "electron_polaron_binding_meV": 30, "electron_polaron_mass_m_e": 0.39, "hole_frohlich_coupling": null, "hole_polaron_binding_meV": null, "hole_polaron_mass_m_e": null, "mean_longitudinal_polar_phonon_meV": 28}, "ground_state": {"method": "r²SCAN", "program": "dft", "energy_above_hull_meV_per_atom": 0, "magnetic_order": "none"}, "notes_on_the_results": {"notes": ["ε∞ is 8.38 and ε₀ is 22.6, and 1/ε∞ − 1/ε₀, as a mean over directions, is 0.0751. The longitudinal polar modes that screen most lie between 13 and 54 meV. One mean stands for them only roughly.", "Electrons, at the zone-boundary point k = (1, 0, 0): the conductivity mass is 0.31, and α uses ⟨√m⟩² = 0.38. Summed over the polar modes, α is 1.05, and with a mean phonon of 28 meV the length √(ħ/2mω) is 18.9 Å. The polaron is bound by 30.3 meV, and its mass is 0.39. With the band's anisotropy, the coupling is taken to add to the polaron's mass as α = 1.29 would in a round band. By direction and band, the masses run from about 0.14 to 0.91 or more, so one mass stands for them only roughly.", "Holes, at Γ: the conductivity mass is 0.51, and α uses ⟨√m⟩² = 0.60. Summed over the polar modes, α is 1.29, and with a mean phonon of 29 meV the length √(ħ/2mω) is 14.8 Å. The polaron is bound by 37.7 meV, and its mass is 0.70. With the band's anisotropy, the coupling is taken to add to the polaron's mass as α = 1.71 would in a round band. By direction and band, the masses run from about 0.22 to 1.2 or more, so one mass stands for them only roughly. None of these numbers for the holes counts as a value, since in r²SCAN another valley at a point near k = (0.9, 0, −0.02), or a flat stretch of the band, lies within 0.05 eV of their edge, and the model leaves that out.", "With so narrow a calculated gap, ε∞ and a light band's mass can be far off, and the polarons' values with them."]}, "run_times": {"this_property": ["r²SCAN DFPT Γ-point phonons, permittivity and Born charges with their ground state (7 atoms, 144 k-points, 735-point k-mesh for the density and further k-points of its own for the field's response): 2.1 min on 16 vCPUs (AMD EPYC).", "r²SCAN single point with band energies, 4 runs (7 atoms, 60 k-points): from 6 s (bands at 11 k-points) to 15 s (bands at 105 k-points) on 4 vCPUs (AMD EPYC), summing to 42 s.", "Together these used 36 vCPU-minutes."]}}